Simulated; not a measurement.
{"formula": "ZnGa2Se4", "space_group": "I-4", "property": "self-trapping of a carrier as a small polaron", "of": {"carrier": "electron"}, "method": {"name": "r²SCAN supercell at one k-point, searched from several distortions in PBEsol, with the carrier's self-interaction avoided by taking its energy from an orbital of the distorted, neutral cell and its forces from a run with a twentieth of it, and corrected for the cell's size", "program": "VASP 6.6.1, with our DFT code for the permittivities, and pydefect 0.10.1 for the correction", "known_error": "In 34 cases in oxides and halides, of which only three were free holes, it agreed with measurement on whether a carrier traps itself."}, "notes": ["A starting distortion around a single atom was calculated for Ga, and for no other element.", "The remaining notes are on the crystal's structure and ground state.", "The gap in r²SCAN is typically 20 to 30% too narrow, by our tests."], "structure": {"cell": {"a": 5.569, "c": 10.929}, "sites": [["Zn", "2a", 0, 0, 0], ["Ga", "2b", 0, 0, 0.5], ["Ga", "2c", 0, 0.5, 0.25], ["Se", "8g", 0.2362, 0.257, 0.6322]], "relaxed_in": "r²SCAN", "starting_structure": "a calculated one from the Materials Project"}, "values": {"trapping_energy_eV": 0.0}, "ground_state": {"method": "r²SCAN", "program": "our DFT code", "energy_above_hull_meV_per_atom": 0, "magnetic_order": "none"}, "notes_on_the_results": {"notes": ["The supercell has 56 atoms, and its images lie 11.1 Å apart. In that cell, at one mean-value k-point, away from Γ, VASP relaxed three starting distortions with PBEsol, in which none bound the electron, and then the likeliest of them with r²SCAN. In r²SCAN, at that k-point, the undistorted cell's lowest empty orbital is 57% on Se, 32% on Ga and 11% on Zn, counting only what lies within spheres about the atoms, which would miss much of it if it is s-like.", "No self-trapped electron was found. Held on and around one Ga (one with 4 Se neighbours), it costs 0.64 eV more than a free electron at the conduction-band bottom, and is on the verge of spreading out. So the trapping energy is given as 0. A large polaron, wider than the cell, isn't ruled out."]}, "run_times": {"this_property": ["Our DFT code, r²SCAN single point (7 atoms, 4×4×4 k-mesh): 7 s on 4 vCPUs (AMD EPYC).", "Our DFT code, r²SCAN DFPT Γ-point phonons, permittivity and Born charges with their ground state (7 atoms, 5×5×5 k-mesh, further k-points of its own for the field's response): 41 s on 16 vCPUs (AMD EPYC).", "pydefect, finite-size charge corrections: 4 s on 4 vCPUs (AMD EPYC)."]}}